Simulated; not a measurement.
{"formula": "La4RhGa3", "space_group": "Pmm2", "property": "electron–phonon coupling and superconductivity", "method": {"name": "An attempt at harmonic phonons and their coupling to the electrons by linear response in r²SCAN, without spin–orbit coupling, and then at the isotropic Eliashberg equations, with an assumed μ* of 0.13, the conventional value (arXiv:cond-mat/9604124), which we take at the phonons' root mean square energy", "program": "dft", "known_error": "In our tests on 39 superconductors it gave 0.3 to 5.5 times the measured transition temperature, and typically 1.3 times, on 20 its λ was typically 1.5 times the value inferred from experiment, and a few metals that hardly superconduct, or don't, got transitions of up to 12 K."}, "notes": ["The DFT code relaxed the crystal again in r²SCAN, where its volume is the same. Linear response gave its harmonic phonons and their coupling to the electrons, on a mesh that stands for a supercell 13 Å wide. The electrons' smearing of 0.4 eV, with which the phonons were calculated, can hide a weak charge-density wave. For the sums over the Fermi surface, the phonons and their coupling were interpolated onto a much denser mesh."], "caution": "Some of these results are doubtful; see the notes after them.", "values": {"electron_phonon_coupling_lambda": null, "superconducting_temperature_K": null}, "structure": {"cell": {"a": 4.281, "b": 4.544, "c": 10.98}, "sites": [["La", "1a", 0, 0, 0], ["La", "1b", 0, 0.5, 0.475], ["La", "1c", 0.5, 0, 0.7003], ["La", "1d", 0.5, 0.5, 0.2038], ["Rh", "1a", 0, 0, 0.2531], ["Ga", "1b", 0, 0.5, 0.7742], ["Ga", "1c", 0.5, 0, 0.4006], ["Ga", "1d", 0.5, 0.5, 0.9136]], "relaxed_in": "r²SCAN", "starting_structure": "a calculated one from the Alexandria database"}, "ground_state": {"method": "r²SCAN", "program": "dft", "energy_above_hull_meV_per_atom": 30, "magnetic_order": "ferromagnetic", "kind_of_order_is_decided_in_this_method": false}, "notes_on_the_results": {"notes": ["No value is given. The ground state has moments, which a run in PBEsol didn't keep, and this calculation is of the crystal without them.", "The run's numbers follow all the same. They may be far off.", "Coupling: λ = 1.06, with 0.77 states per eV per atom at r²SCAN's Fermi level. The density of states is averaged over much less than 0.1 eV, and a mean over that range differs from it. The phonons that couple have a logarithmic mean of 6.6 meV and a root mean square of 8.8 meV, so λ⟨ω²⟩ = 82 meV². That product goes inversely as the mass of the atoms that move, so it weighs light atoms most, and compares the strength of scattering only between crystals of like masses. The highest phonon is 22.3 meV.", "Phonons under 6.2 meV give half of λ. By wavevector, the 43% of the zone that couples most strongly gives half. The three lowest of the 24 branches give 43%. By the atoms that move, La gives 0.66, Rh gives 0.18 and Ga gives 0.22.", "Transition: the isotropic Eliashberg equations give 4.9 K with an assumed repulsion of μ* = 0.13 at the phonons' root mean square energy, 5.8 K with 0.10 and 4.0 K with 0.16. McMillan's formula gives 5.0 K, and Allen and Dynes's 5.4 K.", "The anisotropic equations, which let the gap vary over the Fermi surface as it can in a clean crystal, and follow the density of states away from the Fermi level, give 4.9 K. At a quarter of that temperature, the middle 90% of the states at the Fermi level have gaps of 0.67 to 0.94 meV, a spread of 33% of their mean.", "The coupling makes the electrons 1 + λ = 2.06 times as heavy, and with that their heat capacity over the temperature is γ = 29.95 mJ/(mol K²) per formula unit. The bands alone give a plasma energy of E = 2.6 eV and a Fermi speed of v = 0.30 × 10⁶ m/s, in the mean over directions. Without defects, the London penetration depth is then ħc√(1 + λ)/E = 109 nm. Mitrović's fit gives a superconducting gap of Δ = 0.821 meV for the isotropic transition, and so a coherence length of ħv/(πΔ(1 + λ)) = 37.2 nm.", "With an eighth of the points on the mesh for the Fermi surface, λ comes out 1% lower, and the transition within 0.1 K. The full mesh's density of states is within 3% of the converged one. The phonons' own mesh wasn't refined. At q = (0, 0, 0.5), q = (0, 0.5, 0.5), q = (0.5, 0, 0.5) and q = (0.5, 0.5, 0.5) in the reciprocal axes of the cell that is given, where a distortion would double the primitive cell, the phonons are merely interpolated, so an instability there could be missed.", "The remaining notes are on the crystal's structure and ground state.", "The magnetic order is undecided, since the lowest states are too close to rank with confidence. DFT often gives a metal weak moments that the real one lacks, so this one's may not be real."]}, "run_times": {"this_property": ["r²SCAN single point, 2 runs (8 atoms): 8 s (48 k-points) and 37 s (432 k-points) on 4 vCPUs (Intel Xeon).", "r²SCAN relaxation (8 atoms, 192 k-points, 5 steps): 13 s on 16 vCPUs (AMD EPYC).", "r²SCAN DFPT electron–phonon coupling with its ground state, Boltzmann resistivity and Eliashberg equations (8 atoms, 216 k-points, 8-point q-mesh, 4,096-point fine k- and q-mesh): 64 min on 60 vCPUs (Intel Xeon).", "Together these used 64 vCPU-hours."]}}